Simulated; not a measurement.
{"material": "amorphous Si₅₄Al₄₆ oxynitride with 49% N", "family": "silicate glasses and oxynitrides", "design": {"base": "Al", "second": "Si", "second_percent": 54, "third": null, "third_percent": 0, "fourth": null, "fourth_percent": 0, "nitrogen": 49}, "nominal_atomic_percent": {"Al": 19.0, "N": 28.77, "O": 29.94, "Si": 22.3}, "method": "One cell of this glass, which learned potentials quenched from the melt and DFT then relaxed. One cell's values scatter about the glass's. Springs kept the hot anions from pairing. So fast a quench leaves more disorder than a real glass has, and the composition may really crystallise or unmix. VASP then calculated the cells in r²SCAN+rVV10 at one k-point, without spin. A cell counts as relaxed if no force is over 0.15 eV/Å. A learned potential proposes how the ions follow a strain or a field, and directions in which it slides are pinned. That can leave one cell's modulus a fifth too high. The moduli are Voigt's averages, an upper bound. Neighbours are counted within 1.32 times the cation's usual distance to its three nearest anions, and their means are over the cations. The mean bond length averages each kind of bond's median. The formation energy is from the elements' crystals and molecules, whose runs had their own cutoff and k-meshes, with no correction. The electrons' responses are plain r²SCAN's. The spectrum is of independent electrons on a finer mesh, with the empty bands raised by HSE06's shift. Tauc's line is fitted where α is 30,000 to 200,000 per cm, and no gap is given where it ends well below the cells' lowest transitions. The index is at 633 nm, from ε∞ in a finite field, with that spectrum's dispersion.", "check_against_measurements": {"summary": "Against measurements on dense films and bulk glasses of oxides and oxynitrides, this method's mean error, and its root-mean-square error in a change, were: density 1% low and 5% (45 cases); Young's modulus 18% low and 21% (29 cases); index 1% high and 3% (34 cases); dielectric constant κ 3% low and 37% (76 cases); Tauc gap 13% low and 23% (31 cases, and 1 with no value). Over amorphous materials of all sorts, they were 1% high and 2% for 50 bond lengths, and 1% high and 13% for 53 coordination numbers. No formation energy or thermal conductivity was compared.", "properties": {"density": {"bar": "met", "least_change_taken_as_resolved": "12%"}, "Young's modulus": {"bar": "missed, with an error in a change of 21% (23% among films), against a bar of 11% and 64% for predicting no change", "least_change_taken_as_resolved": "26%"}, "refractive index": {"bar": "missed, with an error in a change of 4.1% among films, against a bar of 3.5% and 19% for predicting no change", "least_change_taken_as_resolved": "7%"}, "dielectric constant κ": {"bar": "missed, with an error in a change of 37% (45% among films), against a bar of 15% and 90% for predicting no change", "least_change_taken_as_resolved": "57%"}, "Tauc gap": {"bar": "missed, with an error in a change of 23%, against a bar of 9% and 39% for predicting no change", "least_change_taken_as_resolved": "26%"}, "mean bond length": {"bar": "missed, with an error in a change of 2.7% among films, against a bar of 2% and 22% for predicting no change", "least_change_taken_as_resolved": "4%"}, "mean coordination number": {"bar": "missed, with an error in a change of 13% (15% among films), against a bar of 10% and 69% for predicting no change", "least_change_taken_as_resolved": "17%"}}}, "atoms_in_the_cell": {"Al": 20, "N": 30, "O": 31, "Si": 23}, "density_g_per_cm3": 2.881, "youngs_modulus_gpa": 174.068, "mean_coordination": 4.07, "mean_bond_length_angstrom": 1.765, "formation_energy_ev_per_atom": -2.059, "static_dielectric_constant": 7.982, "refractive_index": 1.815, "tauc_gap_ev": 5.066, "bulk_modulus_gpa": 130.401, "shear_modulus_gpa": 68.127, "electronic_dielectric_constant": 3.22, "hse06_gap_between_levels_at_gamma_ev": 4.081, "failures": [], "structure_from_the_learned_potential": {"cubic_cell_side_angstrom": 10.664, "positions_angstrom": {"Al": [[3.84, 3.056, 7.52], [1.209, 0.252, 1.37], [4.856, 10.345, 7.788], [3.941, 10.546, 3.134], [4.013, 9.765, 0.096], [1.808, 7.776, 7.949], [8.406, 4.897, 5.583], [1.07, 0.123, 7.34], [7.17, 5.461, 0.13], [8.354, 7.864, 0.507], [6.525, 9.547, 1.944], [4.465, 4.539, 9.942], [8.615, 0.867, 7.807], [3.09, 6.006, 6.255], [5.154, 1.414, 0.632], [4.587, 7.593, 3.34], [2.956, 6.466, 0.305], [8.97, 0.386, 2.628], [1.167, 0.754, 4.261], [1.462, 4.347, 1.298]], "N": [[9.966, 5.662, 6.115], [8.397, 6.235, 1.288], [4.803, 9.099, 9.254], [1.903, 5.231, 4.994], [5.009, 6.796, 5.007], [6.245, 4.468, 8.993], [5.909, 6.939, 7.682], [9.867, 7.903, 10.16], [3.63, 7.397, 1.712], [7.677, 5.844, 3.99], [3.28, 4.732, 0.838], [0.679, 9.216, 8.126], [0.697, 7.888, 4.795], [6.322, 8.182, 3.028], [2.045, 3.538, 2.84], [8.182, 9.712, 1.221], [4.445, 2.525, 1.87], [8.873, 10.377, 9.17], [2.38, 0.797, 2.903], [6.686, 4.841, 6.072], [3.119, 8.889, 3.72], [0.888, 2.407, 5.041], [9.029, 1.514, 1.147], [4.548, 1.385, 7.094], [5.032, 10.417, 1.544], [4.183, 4.798, 7.103], [3.401, 3.216, 9.241], [1.891, 1.819, 0.599], [2.904, 7.903, 6.508], [10.59, 10.426, 3.242]], "O": [[10.37, 5.568, 9.064], [7.656, 0.635, 6.402], [1.836, 7.281, 9.683], [7.363, 7.989, 5.591], [3.943, 0.752, 10.056], [1.867, 1.127, 8.495], [7.912, 0.964, 3.814], [1.7, 10.316, 5.652], [0.787, 8.172, 2.222], [5.753, 4.692, 0.841], [8.131, 3.835, 10.584], [5.361, 9.335, 6.498], [1.578, 6.008, 7.492], [4.746, 0.474, 4.481], [5.087, 4.784, 3.37], [10.616, 3.741, 0.706], [8.17, 2.452, 8.352], [10.265, 5.72, 3.433], [1.053, 6.019, 0.799], [2.415, 9.578, 0.956], [8.833, 2.949, 5.562], [4.349, 6.407, 9.762], [8.686, 3.825, 2.491], [10.64, 10.336, 0.146], [0.173, 3.579, 7.419], [6.188, 2.452, 5.103], [6.405, 1.907, 10.225], [3.499, 2.864, 5.176], [8.996, 8.249, 3.504], [6.796, 7.267, 10.244], [10.23, 1.098, 6.943]], "Si": [[10.397, 2.59, 6.217], [0.416, 6.116, 4.829], [2.089, 3.59, 4.512], [10.552, 8.694, 3.498], [4.571, 4.235, 1.891], [9.196, 3.19, 1.065], [10.279, 9.343, 9.393], [5.838, 7.84, 6.228], [5.984, 5.409, 4.603], [8.975, 0.177, 0.139], [2.651, 1.819, 9.739], [5.786, 5.205, 7.463], [8.804, 5.45, 2.686], [5.464, 7.531, 9.209], [0.314, 6.641, 10.152], [7.577, 7.643, 4.028], [2.189, 8.698, 5.238], [2.755, 2.225, 2.047], [2.397, 8.405, 2.18], [0.159, 5.208, 7.536], [4.739, 1.733, 5.431], [7.6, 1.687, 5.205], [7.175, 3.073, 9.418]]}}, "structure_relaxed_by_dft": {"cubic_cell_side_angstrom": 10.66, "positions_angstrom": {"Al": [[3.839, 3.059, 7.52], [1.217, 0.255, 1.366], [4.855, 10.351, 7.795], [3.942, 10.538, 3.136], [4.008, 9.759, 0.096], [1.816, 7.77, 7.951], [8.406, 4.893, 5.57], [1.073, 0.132, 7.334], [7.17, 5.449, 0.119], [8.354, 7.853, 0.506], [6.513, 9.535, 1.931], [4.474, 4.545, 9.948], [8.606, 0.864, 7.798], [3.107, 6.008, 6.242], [5.153, 1.416, 0.621], [4.58, 7.584, 3.335], [2.956, 6.458, 0.301], [8.959, 0.374, 2.63], [1.16, 0.754, 4.26], [1.469, 4.343, 1.3]], "N": [[9.959, 5.665, 6.118], [8.409, 6.218, 1.273], [4.814, 9.101, 9.256], [1.902, 5.239, 4.988], [4.998, 6.794, 5.008], [6.263, 4.482, 8.997], [5.913, 6.941, 7.677], [9.865, 7.904, 10.154], [3.63, 7.4, 1.706], [7.672, 5.847, 3.985], [3.281, 4.73, 0.837], [0.695, 9.215, 8.121], [0.696, 7.89, 4.792], [6.313, 8.17, 3.015], [2.057, 3.538, 2.841], [8.173, 9.7, 1.219], [4.449, 2.519, 1.871], [8.872, 10.376, 9.163], [2.379, 0.79, 2.904], [6.692, 4.847, 6.072], [3.114, 8.88, 3.723], [0.879, 2.414, 5.03], [9.006, 1.508, 1.147], [4.546, 1.389, 7.098], [5.023, 10.416, 1.546], [4.186, 4.797, 7.103], [3.423, 3.218, 9.247], [1.891, 1.825, 0.602], [2.911, 7.9, 6.508], [10.586, 10.418, 3.233]], "O": [[10.363, 5.561, 9.066], [7.643, 0.63, 6.395], [1.839, 7.274, 9.682], [7.355, 7.992, 5.58], [3.936, 0.75, 10.049], [1.857, 1.148, 8.484], [7.906, 0.97, 3.809], [1.689, 10.315, 5.649], [0.785, 8.161, 2.223], [5.752, 4.69, 0.836], [8.129, 3.821, 10.584], [5.355, 9.339, 6.505], [1.58, 6.006, 7.485], [4.748, 0.468, 4.48], [5.083, 4.786, 3.368], [10.613, 3.729, 0.733], [8.172, 2.455, 8.338], [10.253, 5.71, 3.444], [1.051, 6.008, 0.801], [2.414, 9.575, 0.953], [8.822, 2.948, 5.56], [4.357, 6.404, 9.757], [8.664, 3.814, 2.5], [10.641, 10.335, 0.149], [0.175, 3.579, 7.416], [6.176, 2.459, 5.099], [6.409, 1.891, 10.206], [3.488, 2.86, 5.182], [8.991, 8.238, 3.496], [6.794, 7.263, 10.248], [10.22, 1.094, 6.932]], "Si": [[10.39, 2.588, 6.213], [0.414, 6.122, 4.835], [2.085, 3.593, 4.512], [10.546, 8.693, 3.497], [4.571, 4.225, 1.888], [9.185, 3.179, 1.074], [10.284, 9.341, 9.385], [5.831, 7.845, 6.224], [5.98, 5.409, 4.608], [8.968, 0.172, 0.137], [2.649, 1.828, 9.735], [5.787, 5.207, 7.46], [8.796, 5.442, 2.685], [5.47, 7.531, 9.204], [0.308, 6.639, 10.156], [7.568, 7.642, 4.018], [2.19, 8.698, 5.245], [2.76, 2.217, 2.052], [2.394, 8.398, 2.179], [0.16, 5.211, 7.537], [4.731, 1.727, 5.436], [7.586, 1.688, 5.202], [7.176, 3.072, 9.411]]}}, "run_times": ["melt and quench on the learned potential PET-MAD-S 1.6 (with VASP's single points, to correct its pressure), 6 runs (97 to 104 atoms): 8,206 to 9,692 s each on 4 vCPUs (AMD EPYC).", "r²SCAN+rVV10 relaxation in VASP, 6 runs (97 to 104 atoms): 174 to 336 s each on 16 vCPUs (AMD EPYC, Intel Xeon).", "r²SCAN response to a field in VASP, 4 runs (97 to 104 atoms): 716 to 1,179 s each on 16 vCPUs (AMD EPYC).", "r²SCAN+rVV10 force constants in VASP, 4 runs (97 to 104 atoms): 607 to 1,622 s each on 16 vCPUs (AMD EPYC).", "r²SCAN+rVV10 elastic constants in VASP, 6 runs (97 to 104 atoms): 460 to 1,070 s each on 16 vCPUs (AMD EPYC, Intel Xeon).", "HSE06 levels in VASP, 4 runs (97 to 104 atoms): 107 to 143 s each on 16 vCPUs (AMD EPYC, Intel Xeon).", "r²SCAN optical spectrum in VASP, 4 runs (97 to 104 atoms): 403 to 998 s each on 16 vCPUs (AMD EPYC)."]}